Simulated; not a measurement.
{"formula": "BaSr(SO3)2", "space_group": "C2/c", "property": "Bader charges", "method": {"name": "r²SCAN, with Bader's analysis of the density", "program": "our DFT code", "known_error": "In our tests on over 100 crystals, our DFT code's and VASP's mean charges of an element differed by 0.01 e in the median, and by about 0.3 e at most, in perchlorates, where our DFT code's match a calculation with all the electrons."}, "notes": ["A Bader charge is not an oxidation state: in a salt it's usually smaller, and in an alloy it also counts how the atoms share the space.", "Our own script averages the atoms' charges, and gives any maximum of the density on a bond between two like atoms of a non-metal or metalloid to those atoms.", "The remaining notes are on the crystal's structure and ground state.", "The gap in r²SCAN is typically 20 to 30% too narrow, by our tests."], "values": {"mean_charges_e": {"Ba": 1.7, "Sr": 1.69, "S": 2.58, "O": -1.42}, "mean_basin_volumes_Å3": {"Ba": 24.7, "Sr": 16.8, "S": 11.7, "O": 15.7}}, "structure": {"cell": {"a": 8.63, "b": 10.676, "c": 7.263, "beta": 108.18}, "sites": [["Ba", "4e", 0, 0.1485, 0.25], ["Sr", "4e", 0, 0.5678, 0.25], ["S", "8f", 0.2079, 0.1349, 0.7883], ["O", "8f", 0.1063, 0.3725, 0.1031], ["O", "8f", 0.186, 0.0361, 0.6285], ["O", "8f", 0.1852, 0.2614, 0.685]], "relaxed_in": "r²SCAN", "starting_structure": "a calculated one from the Alexandria database"}, "ground_state": {"method": "r²SCAN", "program": "our DFT code", "energy_above_hull_meV_per_atom": 121, "magnetic_order": "none"}, "run_times": {"this_property": ["Our DFT code, r²SCAN single point with Bader charges (20 atoms, 128 k-points): 13 s on 16 vCPUs (AMD EPYC)."]}}